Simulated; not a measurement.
{"material": "amorphous Si₅₀B₃₁Ti₁₉ oxide", "family": "silicate glasses and oxynitrides", "design": {"base": "Si", "second": "B", "second_percent": 31, "third": "Ti", "third_percent": 19, "fourth": null, "fourth_percent": 0, "nitrogen": 0}, "nominal_atomic_percent": {"B": 10.9, "O": 64.85, "Si": 17.57, "Ti": 6.68}, "method": "One cell of this glass, which learned potentials quenched from the melt and DFT then relaxed. One cell's values scatter about the glass's. Springs kept the hot anions from pairing. So fast a quench leaves more disorder than a real glass has, and the composition may really crystallise or unmix. VASP then calculated the cells in r²SCAN+rVV10 at one k-point, without spin. A cell counts as relaxed if no force is over 0.15 eV/Å. A learned potential proposes how the ions follow a strain or a field, and directions in which it slides are pinned. That can leave one cell's modulus a fifth too high. The moduli are Voigt's averages, an upper bound. Neighbours are counted within 1.32 times the cation's usual distance to its three nearest anions, and their means are over the cations. The mean bond length averages each kind of bond's median. The formation energy is from the elements' crystals and molecules, whose runs had their own cutoff and k-meshes, with no correction. The electrons' responses are plain r²SCAN's. The spectrum is of independent electrons on a finer mesh, with the empty bands raised by HSE06's shift. Tauc's line is fitted where α is 30,000 to 200,000 per cm, and no gap is given where it ends well below the cells' lowest transitions. The index is at 633 nm, from ε∞ in a finite field, with that spectrum's dispersion.", "check_against_measurements": {"summary": "Against measurements on dense films and bulk glasses of oxides and oxynitrides, this method's mean error, and its root-mean-square error in a change, were: density 1% low and 5% (45 cases); Young's modulus 18% low and 21% (29 cases); index 1% high and 3% (34 cases); dielectric constant κ 3% low and 37% (76 cases); Tauc gap 13% low and 23% (31 cases, and 1 with no value). Over amorphous materials of all sorts, they were 1% high and 2% for 50 bond lengths, and 1% high and 13% for 53 coordination numbers. No formation energy or thermal conductivity was compared.", "properties": {"density": {"bar": "met", "least_change_taken_as_resolved": "12%"}, "Young's modulus": {"bar": "missed, with an error in a change of 21% (23% among films), against a bar of 11% and 64% for predicting no change", "least_change_taken_as_resolved": "26%"}, "refractive index": {"bar": "missed, with an error in a change of 4.1% among films, against a bar of 3.5% and 19% for predicting no change", "least_change_taken_as_resolved": "7%"}, "dielectric constant κ": {"bar": "missed, with an error in a change of 37% (45% among films), against a bar of 15% and 90% for predicting no change", "least_change_taken_as_resolved": "57%"}, "Tauc gap": {"bar": "missed, with an error in a change of 23%, against a bar of 9% and 39% for predicting no change", "least_change_taken_as_resolved": "26%"}, "mean bond length": {"bar": "missed, with an error in a change of 2.7% among films, against a bar of 2% and 22% for predicting no change", "least_change_taken_as_resolved": "4%"}, "mean coordination number": {"bar": "missed, with an error in a change of 13% (15% among films), against a bar of 10% and 69% for predicting no change", "least_change_taken_as_resolved": "17%"}}}, "atoms_in_the_cell": {"B": 10, "O": 63, "Si": 17, "Ti": 7}, "density_g_per_cm3": 2.341, "youngs_modulus_gpa": 37.126, "mean_coordination": 3.735, "mean_bond_length_angstrom": 1.607, "formation_energy_ev_per_atom": -2.896, "static_dielectric_constant": 4.635, "refractive_index": 1.594, "tauc_gap_ev": 5.302, "bulk_modulus_gpa": 21.476, "shear_modulus_gpa": 15.317, "electronic_dielectric_constant": 2.489, "hse06_gap_between_levels_at_gamma_ev": 5.69, "failures": [], "structure_from_the_learned_potential": {"cubic_cell_side_angstrom": 11.01, "positions_angstrom": {"B": [[0.65, 1.7, 6.818], [3.191, 5.282, 5.946], [10.384, 1.519, 2.924], [3.458, 9.39, 2.987], [8.837, 6.31, 9.025], [1.922, 8.711, 8.461], [3.774, 10.982, 8.343], [9.71, 1.969, 5.252], [4.389, 8.758, 8.588], [10.181, 9.235, 4.249]], "O": [[4.386, 10.03, 9.122], [0.94, 2.116, 10.028], [6.824, 3.003, 3.509], [3.699, 5.035, 1.042], [11.008, 8.7, 3.311], [1.073, 10.359, 0.904], [10.706, 4.537, 3.92], [7.337, 2.069, 1.094], [10.13, 10.435, 10.126], [3.246, 5.263, 7.315], [3.943, 10.927, 6.98], [8.819, 9.225, 4.123], [1.715, 6.787, 1.586], [8.752, 1.029, 8.629], [6.196, 7.998, 10.882], [3.952, 8.772, 4.091], [3.986, 6.174, 5.297], [7.537, 9.845, 9.378], [8.225, 5.097, 9.103], [6.596, 0.723, 7.175], [2.565, 6.043, 10.077], [10.622, 8.26, 0.392], [6.557, 8.714, 2.792], [8.745, 4.133, 2.111], [5.113, 6.326, 2.818], [6.978, 5.259, 6.732], [4.946, 1.87, 5.072], [10.754, 9.781, 5.347], [1.173, 4.413, 0.744], [5.596, 8.127, 8.418], [0.482, 0.429, 7.222], [7.63, 0.085, 2.763], [3.168, 3.391, 9.354], [7.129, 3.038, 8.047], [2.063, 1.638, 1.67], [4.365, 3.743, 3.214], [3.196, 8.185, 8.26], [8.205, 5.427, 4.33], [6.199, 4.418, 1.398], [8.125, 7.438, 9.195], [9.514, 1.904, 3.916], [1.472, 9.068, 9.696], [0.599, 6.226, 6.172], [9.593, 9.702, 7.699], [10.094, 4.44, 6.755], [10.153, 6.401, 8.612], [6.377, 10.223, 4.904], [3.885, 9.026, 1.722], [0.253, 0.508, 3.183], [6.607, 7.331, 5.216], [9.014, 6.888, 6.335], [8.696, 1.878, 6.128], [0.03, 2.231, 5.687], [10.407, 2.122, 1.7], [5.554, 4.997, 8.974], [1.149, 8.916, 7.359], [1.474, 2.556, 7.476], [6.098, 10.657, 0.708], [2.966, 0.855, 8.954], [9.762, 6.421, 2.384], [2.352, 4.433, 5.296], [2.575, 10.414, 3.135], [5.222, 1.267, 2.519]], "Si": [[6.936, 4.623, 8.225], [10.24, 6.044, 7.024], [1.529, 0.189, 2.203], [2.26, 5.622, 0.6], [7.384, 9.797, 3.707], [2.139, 2.23, 8.947], [6.582, 0.787, 1.736], [7.696, 6.227, 5.649], [0.325, 9.551, 10.737], [8.978, 10.479, 8.992], [6.857, 8.372, 9.448], [5.283, 2.475, 3.625], [4.837, 4.889, 2.144], [9.351, 5.116, 3.235], [7.328, 3.425, 2.004], [10.98, 9.923, 6.907], [7.831, 1.719, 7.5]], "Ti": [[0.863, 2.647, 0.747], [0.077, 7.511, 1.955], [3.717, 5.069, 8.994], [5.393, 0.334, 5.945], [0.534, 4.448, 5.527], [4.999, 7.282, 4.343], [5.628, 8.998, 1.244]]}}, "structure_relaxed_by_dft": {"cubic_cell_side_angstrom": 11.101, "positions_angstrom": {"B": [[0.684, 1.708, 6.748], [2.954, 5.416, 6.128], [10.459, 1.531, 2.869], [3.47, 9.557, 3.071], [8.833, 6.383, 9.004], [2.089, 8.801, 8.512], [3.871, 11.055, 8.426], [9.822, 1.97, 5.226], [4.558, 8.861, 8.706], [10.302, 9.238, 4.222]], "O": [[4.486, 10.136, 9.245], [0.909, 2.022, 10.04], [7.015, 3.087, 3.647], [3.448, 4.731, 1.523], [0.007, 8.781, 3.216], [1.209, 10.391, 0.898], [10.666, 4.606, 3.819], [7.267, 2.16, 1.192], [10.401, 10.563, 10.189], [2.913, 5.365, 7.5], [4.123, 10.982, 7.076], [8.934, 9.297, 4.101], [1.706, 6.743, 1.622], [9.015, 1.033, 8.663], [6.265, 8.229, 11.007], [3.92, 8.956, 4.215], [3.751, 6.357, 5.548], [7.812, 9.941, 9.515], [8.142, 5.221, 8.846], [6.863, 0.532, 7.33], [2.938, 5.967, 10.404], [10.836, 8.315, 0.281], [6.637, 8.856, 2.767], [8.707, 4.266, 2.004], [4.872, 6.381, 3.006], [6.915, 5.076, 6.475], [5.332, 1.902, 5.414], [10.896, 9.604, 5.38], [1.081, 4.43, 0.555], [5.801, 8.29, 8.527], [0.536, 0.399, 7.018], [7.721, 0.126, 2.811], [3.125, 3.343, 9.407], [7.289, 2.975, 7.99], [2.008, 1.688, 1.584], [4.525, 3.788, 3.692], [3.374, 8.265, 8.352], [8.209, 5.642, 4.185], [6.066, 4.476, 1.638], [8.234, 7.471, 9.504], [9.619, 1.905, 3.894], [1.622, 9.143, 9.746], [0.34, 6.352, 6.037], [9.852, 9.756, 7.787], [10.072, 4.481, 6.7], [10.148, 6.467, 8.558], [6.523, 10.27, 4.953], [3.906, 9.119, 1.837], [0.237, 0.505, 3.107], [6.464, 7.342, 5.231], [8.822, 6.884, 6.402], [8.831, 1.774, 6.119], [0.034, 2.321, 5.666], [10.452, 2.16, 1.653], [5.509, 4.844, 8.728], [1.336, 9.028, 7.397], [1.477, 2.509, 7.502], [6.014, 10.877, 0.855], [2.971, 0.802, 8.964], [9.822, 6.532, 2.254], [2.197, 4.55, 5.386], [2.624, 10.63, 3.153], [5.329, 1.341, 2.833]], "Si": [[6.934, 4.546, 8.013], [10.139, 6.096, 6.975], [1.557, 0.223, 2.169], [2.286, 5.519, 0.728], [7.494, 9.885, 3.709], [2.118, 2.162, 8.972], [6.591, 0.863, 1.893], [7.592, 6.236, 5.559], [0.475, 9.624, 10.784], [9.241, 10.572, 9.063], [7.031, 8.513, 9.61], [5.511, 2.531, 3.951], [4.72, 4.859, 2.472], [9.351, 5.253, 3.109], [7.302, 3.52, 2.086], [0.095, 9.942, 6.896], [8.033, 1.642, 7.533]], "Ti": [[0.792, 2.65, 0.64], [0.101, 7.577, 1.874], [3.713, 5.002, 9.039], [5.624, 0.248, 6.102], [0.373, 4.549, 5.444], [4.785, 7.362, 4.512], [5.634, 9.171, 1.288]]}}, "run_times": ["melt and quench on the learned potential PET-MAD-S 1.6 (with VASP's single points, to correct its pressure), 6 runs (97 to 102 atoms): 6,799 to 8,040 s each on 4 vCPUs (AMD EPYC).", "r²SCAN+rVV10 relaxation in VASP, 6 runs (97 to 102 atoms): 301 to 1,239 s each on 16 vCPUs (AMD EPYC, Intel Xeon).", "r²SCAN response to a field in VASP, 4 runs (97 to 102 atoms): 1,457 to 2,312 s each on 16 vCPUs (AMD EPYC).", "r²SCAN response to a field in VASP (again, by damped steps, as the Born charges had missed their sum rule), 4 runs (97 to 102 atoms): 1,161 to 2,677 s each on 16 vCPUs (AMD EPYC, Intel Xeon).", "r²SCAN+rVV10 force constants in VASP, 4 runs (97 to 102 atoms): 690 to 993 s each on 16 vCPUs (AMD EPYC, Intel Xeon).", "r²SCAN+rVV10 elastic constants in VASP, 6 runs (97 to 102 atoms): 778 to 1,354 s each on 16 vCPUs (AMD EPYC, Intel Xeon).", "HSE06 levels in VASP, 4 runs (97 to 102 atoms): 119 to 219 s each on 16 vCPUs (AMD EPYC).", "r²SCAN optical spectrum in VASP, 4 runs (97 to 102 atoms): 355 to 735 s each on 16 vCPUs (AMD EPYC, Intel Xeon)."]}